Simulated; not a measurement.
{"formula": "Fe2VS4", "space_group": "Cm", "property": "magnetic ground state among collinear orders", "method": {"name": "r²SCAN", "program": "dft", "known_error": "On insulators without a U in our tests, it told rightly whether a magnet has a net moment or is an antiferromagnet in 124 of 135, missed measured ordered moments by 0.4 μB on average, and gave an order to 9 of 22 that really have none. Its competing phases and elements may have used any of our builds. Put on one zero, their energies agreed within 0.13 meV per atom in nine of ten, but about one magnetic run in fifty ended in another state."}, "notes": ["The moments are spins alone, and a site's is that within a sphere whose radius is about 0.4 of its atom's shortest bond.", "A label such as Fe1 counts that element's sites, in the structure's order.", "r²SCAN's large moments can open a gap in a chalcogenide or pnictide of Fe, Co or Ni that is really a metal, as FeSe is, though a real gap may also be over twice as wide."], "caution": "Some of these results are doubtful; see the notes after them.", "values": {"magnetic_order": "antiferromagnetic", "kind_of_order_is_decided_in_this_method": true, "net_moment_μB_per_formula_unit": 0.0, "site_moments_μB": {"Fe1": [3.42, -3.42], "Fe2": [3.51, -3.51], "V": [1.61, -1.61], "S1": [0.08, -0.08], "S2": [0.21, -0.21], "S3": [0.05, -0.05], "S4": [0.1, -0.1]}, "list_of_orders": [{"order": "spins opposed in all of the Fe1–Fe2 pairs at 2.96 Å, all of the Fe1–V pairs at 2.96 Å, none of the Fe2–V pairs at 2.97 Å and all of the Fe1–V pairs at 3.92 Å", "energy_meV_per_magnetic_atom": 0}, {"order": "spins opposed in all of the Fe1–Fe2 pairs at 2.96 Å, all of the Fe1–V pairs at 2.96 Å, none of the Fe2–V pairs at 2.97 Å and none of the Fe1–V pairs at 3.92 Å", "energy_meV_per_magnetic_atom": 4.6}, {"order": "the ground state's order (spins opposed in all of the Fe1–Fe2 pairs at 2.96 Å, all of the Fe1–V pairs at 2.96 Å, all of the Fe2–V pairs at 2.97 Å and none of the Fe1–V pairs at 3.92 Å)", "energy_meV_per_magnetic_atom": 9.2}, {"order": "Fe opposed to V (spins opposed in none of the Fe1–Fe2 pairs at 2.96 Å, all of the Fe1–V pairs at 2.96 Å, all of the Fe2–V pairs at 2.97 Å and all of the Fe1–V pairs at 3.92 Å)", "energy_meV_per_magnetic_atom": 96}]}, "structure": {"cell": {"a": 12.536, "b": 3.454, "c": 5.974, "beta": 116.49}, "sites": [["Fe", "2a", 0, 0, 0], ["Fe", "2a", 0.2631, 0, 0.3152], ["V", "2a", 0.5137, 0, 0.5993], ["S", "2a", 0.1422, 0, 0.8535], ["S", "2a", 0.3743, 0, 0.7607], ["S", "2a", 0.6235, 0, 0.3295], ["S", "2a", 0.8946, 0, 0.2851]], "relaxed_in": "r²SCAN", "starting_structure": "a calculated one from the Alexandria database"}, "ground_state": {"method": "r²SCAN", "program": "dft", "energy_above_hull_meV_per_atom": 47}, "notes_on_the_results": {"notes": ["By their coarse meshes of k-points, the list's energies can be several meV off.", "Spins are opposed in all of the Fe2–V pairs at 2.83 Å and in all of the Fe1–Fe2 pairs at 2.98 Å. The spins form alternating (001) layers, 1.5 to 2.1 Å apart.", "This is the lowest state found from 29 collinear starts. The list's distances and energies, per Fe or V atom, are from rougher runs with fewer k-points, on the structure relaxed from parallel spins. With the two compared states relaxed and with the full k-points, this state lies 13.1 meV per Fe or V atom below the state that parallel spins led to. The order that is lowest in the list ends 13.1 meV per Fe or V atom above this one. Some spins of a parallel start turned over by themselves, so there is no relaxed parallel state to compare with. The list leaves out further states, from +13.0 up.", "This order ends lower than in the list, after a relaxation that strains the crystal by up to 1.9% and shifts atoms by up to 0.10 Å."]}}